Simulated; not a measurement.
{"formula": "Ba2CuRhO6", "space_group": "C2/m", "property": "relaxed structure and formation energy", "method": {"name": "r²SCAN", "program": "dft", "known_error": "On oxides and halides in our tests, it missed measured formation enthalpies by 0.07 eV per atom and volumes by 1% on average. Its competing phases and elements may have used any of our builds. Put on one zero, their energies agreed within 0.13 meV per atom in nine of ten, but about one magnetic run in fifty ended in another state."}, "notes": ["A learned potential took the relaxation's first steps, and DFT finished it. No distortion of lower symmetry was looked for, except any that an order of spins or orbitals brings, so the crystal may be unstable against one.", "The hull is built from a list of measured and predicted phases of these elements, in the same method. Most of those were relaxed by a learned potential and then loosely by DFT, which in a few left the potential's cell as it was.", "In our tests the cohesive energies of 22 transition metals missed by 0.4 eV per atom on average, and a compound carries its elements' errors in proportion.", "The states at the Fermi level are averaged over about 0.1 eV.", "A label such as Ba1 counts that element's sites, in the structure's order.", "The formation energy is relative to bcc Ba, fcc Cu, fcc Rh and O₂ molecules.", "Our list of phases has no other structure of this formula, so none was compared.", "Without a U, r²SCAN can turn an insulating oxide or halide with moments into a metal.", "The calculation leaves out spin–orbit coupling, which is strong on Rh, and can change or remove the moments, and with them the order and any gap.", "r²SCAN can give a metal moments that are too large, or that the real one lacks, and can choose the wrong order."], "caution": "Some of these results are doubtful; see the notes after them.", "structure": {"cell": {"a": 9.92, "b": 5.727, "c": 9.987, "beta": 109.16}, "sites": [["Ba", "4i", 0.124, 0, 0.3798], ["Ba", "4i", 0.2906, 0, 0.8612], ["Cu", "4i", 0.4058, 0, 0.2239], ["Rh", "2a", 0, 0, 0], ["Rh", "2d", 0, 0.5, 0.5], ["O", "4i", 0.1935, 0, 0.1365], ["O", "4i", 0.3938, 0, 0.6357], ["O", "8j", 0.0572, 0.2422, 0.8912], ["O", "8j", 0.121, 0.2686, 0.6245]], "relaxed_in": "r²SCAN", "before_relaxation": {"source": "a calculated one from the Alexandria database", "space_group": "R-3m", "cell": {"a": 5.789, "c": 28.786}, "sites": [["Ba", "6c", 0, 0, 0.1258], ["Ba", "6c", 0, 0, 0.2869], ["Cu", "6c", 0, 0, 0.4077], ["Rh", "3a", 0, 0, 0], ["Rh", "3b", 0, 0, 0.5], ["O", "18h", 0.1543, 0.8457, 0.4572], ["O", "18h", 0.162, 0.838, 0.0401]]}}, "values": {"formation_energy_eV_per_atom": -1.718, "energy_above_hull_meV_per_atom": 32, "cohesive_energy_eV_per_atom": 4.76, "band_gap_eV": 0.0, "states_at_fermi_level_per_eV_per_atom": 0.33, "unenhanced_sommerfeld_coefficient_mJ_per_K2_per_mol_of_atoms": 0.78, "density_g_per_cm3": 6.66, "volume_Å3_per_atom": 13.4, "magnetic_order": "ferromagnetic", "kind_of_order_is_decided_in_this_method": false, "net_moment_μB_per_formula_unit": 4.0, "dimensions_of_bonding": 3, "is_polar": false, "nearest_neighbours_Å": {"Rh–O": 1.94, "Cu–O": 1.98, "Ba–O": 2.73}, "neighbours": {"Ba1 and Ba2": "12 O at 2.73 to 3.20 Å", "Cu": "6 O at 1.98 to 2.09 Å [CuO₆ octahedron, angles 79 to 97°]", "Rh1 and Rh2": "6 O at 1.94 to 1.97 Å [RhO₆ octahedron, angles 85 to 95°]", "O1, O2, O3 and O4": "1 Rh at 1.94 to 1.97 Å, 1 Cu at 1.98 to 2.09 Å (Rh–O–Cu 80 to 174°) and 4 Ba at 2.73 to 3.20 Å"}, "shortest_distances_of_other_pairs_Å": {"Cu–Rh": 2.6, "Ba–Cu": 3.39, "Ba–Rh": 3.48, "Ba–Ba": 3.96}, "lowest_mixture_of_other_formulas": [{"formula": "BaCu2O4", "space_group": "Cmmm", "share_of_atoms": 0.35, "formation_energy_eV_per_atom": -1.446, "structure_is_from": "our own calculations"}, {"formula": "Ba9Rh8O27", "space_group": "P1", "share_of_atoms": 0.339, "formation_energy_eV_per_atom": -1.837, "structure_is_from": "the Materials Project"}, {"formula": "Ba6Rh5O16", "space_group": "Cmce", "share_of_atoms": 0.208, "formation_energy_eV_per_atom": -1.955, "structure_is_by_analogy": true}, {"formula": "BaO2", "space_group": "I4/mmm", "share_of_atoms": 0.104, "formation_energy_eV_per_atom": -2.087, "structure_is_from": "the Materials Project"}], "energy_above_that_mixture_meV_per_atom": 32}, "notes_on_the_results": {"notes": ["The crystal's relaxation began in space group R-3m with 20 atoms in the primitive cell, and didn't keep that symmetry.", "Through its 12 O, Ba1 shares faces with 7 Ba, 3 Cu and 4 Rh, and corners with 9 Ba and 3 Cu. Through its 12 O, Ba2 shares faces with 7 Ba, 4 Cu and 3 Rh, and corners with 9 Ba and 3 Rh. Through its 6 O, Cu shares faces with 7 Ba and 1 Rh, and corners with 3 Ba and 3 Rh. Through its 6 O, Rh1 shares faces with 8 Ba, and corners with 6 Cu. Through its 6 O, Rh2 shares faces with 6 Ba and 2 Cu, and corners with 6 Ba.", "The magnetic order is undecided, since the lowest states are too close to rank with confidence."]}, "run_times": {"relaxation_and_ground_state": ["The learned potential PET-MAD, first guess at the structure, which DFT may not use (20 atoms): 11 s on 4 vCPUs (Intel Xeon).", "r²SCAN single point, 8 runs (20 atoms): from 17 s (108 k-points, light settings) to 44 s (108 k-points, spin-polarised, light settings) on 4 vCPUs, summing to 3.9 min.", "r²SCAN single point, 23 runs (spin-polarised): from 8 s (20 atoms, 64 k-points, light settings) to 6.0 min (80 atoms, 108 k-points) on 16 vCPUs, summing to 23 min.", "r²SCAN relaxation, 7 runs (spin-polarised): from 16 s (20 atoms, 196 k-points, 5 steps) to 10 min (80 atoms, 40 k-points, 8 steps) on 16 vCPUs, summing to 30 min.", "r²SCAN single point with band energies, 3 runs (20 atoms, 375 k-points, spin-polarised): from 31 s (bands at 15 k-points) to 1.9 min (bands at 229 k-points) on 16 vCPUs, summing to 3.8 min.", "Together these used 15 vCPU-hours."]}}